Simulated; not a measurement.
{"formula": "C5H11IN2OS", "space_group": "P-1", "property": "spin–orbit splittings at the band edges", "method": {"name": "r²SCAN with spin–orbit coupling", "program": "dft", "known_error": "In our tests on 11 semiconductors with no atom heavier than tellurium, r²SCAN's split-off energies were typically 5% under the measured ones (in Carrier and Wei, arXiv:cond-mat/0403409), while its gaps are usually too narrow, and its spin splittings have had only one test against measurement (Sakano et al., arXiv:1205.3005)."}, "notes": ["The bands, and so the gap, were made self-consistent with spin–orbit coupling, with no atom moved.", "The crystal has an inversion, which with time reversal keeps every level twofold, so no band's spins are split.", "Coordinates of k are in the reciprocal axes of the conventional cell.", "The remaining notes are on the crystal's structure and ground state.", "In a crystal of molecules, the gap in r²SCAN+rVV10 was typically 35 to 45% narrower than by G₀W₀ in our tests."], "structure": {"cell": {"a": 7.274, "b": 8.585, "c": 8.257, "alpha": 114.15, "beta": 89.94, "gamma": 102.24}, "sites": [["C", "2i", -0.0033, 0.244, 0.4705], ["C", "2i", 0.0284, 0.0247, 0.7657], ["C", "2i", 0.133, 0.2048, 0.8852], ["C", "2i", 0.1488, 0.0567, 0.2246], ["C", "2i", 0.3047, 0.9649, 0.5807], ["H", "2i", 0.0425, 0.4796, 0.679], ["H", "2i", 0.0416, 0.2668, 0.9844], ["H", "2i", 0.1775, 0.2859, 0.8125], ["H", "2i", 0.1893, 0.6466, 0.3481], ["H", "2i", 0.2458, 0.0034, 0.1294], ["H", "2i", 0.2603, 0.2027, 0.9542], ["H", "2i", 0.3008, 0.9402, 0.4401], ["H", "2i", 0.3652, 0.1031, 0.6618], ["H", "2i", 0.3817, 0.6384, 0.1221], ["H", "2i", 0.3902, 0.8854, 0.606], ["H", "2i", 0.4592, 0.543, 0.222], ["O", "2i", 0.397, 0.6381, 0.2394], ["N", "2i", 0.0571, 0.6325, 0.3931], ["N", "2i", 0.113, 0.9169, 0.624], ["S", "2i", 0.2148, 0.2695, 0.3893], ["I", "2i", 0.3528, 0.6955, 0.8432]], "relaxed_in": "r²SCAN+rVV10", "starting_structure": "a measured one from the Crystallography Open Database"}, "values": {"r²SCAN_gap_without_the_coupling_eV": 3.76, "r²SCAN_gap_with_the_coupling_eV": 3.71, "valence_top_at": "zone-boundary point k = (0, 0.5, 0)", "conduction_bottom_at": "zone-boundary point k = (0, 0.5, 0)", "valence_spin_splitting_meV": 0, "valence_spin_splitting_coefficient_α_eV_Å": 0, "conduction_spin_splitting_meV": 0, "conduction_spin_splitting_coefficient_α_eV_Å": 0}, "ground_state": {"method": "r²SCAN+rVV10", "program": "dft", "energy_above_hull_meV_per_atom": 135, "magnetic_order": "none"}, "notes_on_the_results": {"notes": ["Without the coupling, neither edge is a threefold level that lies clear of the other bands, so no split-off energy is given."]}, "run_times": {"this_property": ["r²SCAN single point, 2 runs (42 atoms): 14 s (36 k-points) and 22 s (96 k-points) on 16 vCPUs (Intel Xeon).", "r²SCAN single point with band energies, 2 runs (42 atoms, 36 k-points): 12 s (bands at 15 k-points) and 37 s (bands at 92 k-points) on 16 vCPUs (Intel Xeon).", "r²SCAN+SOC single point with band energies (42 atoms, 36 k-points, with a search for the band edges over many further k-points): 16 s on 16 vCPUs (AMD EPYC).", "Together these used 27 vCPU-minutes."]}}